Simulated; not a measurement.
{"formula": "Zr4Mo2Sn3C3", "space_group": "C2/c", "property": "electric field gradients and quadrupole couplings", "method": {"name": "r²SCAN", "program": "dft", "known_error": "In our tests on 74 crystals, 83 quadrupole couplings of various elements lay typically 10% from the measured ones, and within 25% four times in five, though small ones can be far off."}, "notes": ["The gradients are for atoms at rest. Vzz is the tensor's principal value of largest size. A coupling is the size of eQVzz/h, for the isotope's tabulated quadrupole moment Q (Stone, IAEA, INDC(NDS)-0833, 2021). A site's number counts its element's sites in the structure's order.", "Spin–orbit coupling is left out, which can move the gradients at and beside Sn. In our tests it moved some heavy elements' by next to nothing, and Bi's in Bi₂Se₃ by over half.", "The remaining notes are on the crystal's structure and ground state.", "r²SCAN puts grey tin, the reference for Sn, about 0.1 eV per atom too far below white tin, the metal (against the real difference in Mehl et al., arXiv:2010.07168). So a metal's formation energy can be about 0.1 eV too high for each Sn atom, as our fit to measured intermetallics also finds, with a wide scatter. That changes its energy above the hull only where elemental Sn is a competing phase."], "values": {"sites": {"Zr1": {"Vzz_1e21_V_per_m2": 2.84, "asymmetry": 0.79, "isotope": "91Zr", "quadrupole_coupling_size_MHz": 12.1, "highest_NQR_line_MHz": 3.31}, "Zr2": {"Vzz_1e21_V_per_m2": 2.64, "asymmetry": 0.79, "isotope": "91Zr", "quadrupole_coupling_size_MHz": 11.2, "highest_NQR_line_MHz": 3.07}, "Mo": {"Vzz_1e21_V_per_m2": -2.13, "asymmetry": 0.36, "Vzz_axis": "at 87° to its shortest bond (to C)", "isotope": "95Mo", "quadrupole_coupling_size_MHz": 1.13, "highest_NQR_line_MHz": 0.331}, "Sn1": {"Vzz_1e21_V_per_m2": -23.7, "asymmetry": 0.0}, "Sn2": {"Vzz_1e21_V_per_m2": -25.1, "asymmetry": 0.01}, "C1": {"Vzz_1e21_V_per_m2": -0.19, "asymmetry": 0.12}, "C2": {"Vzz_1e21_V_per_m2": 0.45, "asymmetry": 0.39}}}, "structure": {"cell": {"a": 9.939, "b": 5.751, "c": 14.454, "beta": 103.4}, "sites": [["Zr", "8f", 0.113, 0.0814, 0.089], ["Zr", "8f", 0.219, 0.0848, 0.4112], ["Mo", "8f", 0.061, 0.4132, 0.924], ["Sn", "4e", 0, 0.8885, 0.25], ["Sn", "8f", 0.1537, 0.4312, 0.2496], ["C", "4c", 0.25, 0.25, 0], ["C", "8f", 0.0814, 0.2559, 0.5]], "relaxed_in": "r²SCAN", "starting_structure": "a calculated one from the Open Quantum Materials Database"}, "ground_state": {"method": "r²SCAN", "program": "dft", "energy_above_hull_meV_per_atom": 76, "magnetic_order": "none"}, "notes_on_the_results": {"notes": ["By Löwdin's projections, Mo's d orbitals hold 5.17 electrons, and dxy + dx²−y² − (dxz + dyz)/2 − dz² is −0.01, with z along the axis of Vzz. These counts move charge from anions to cations, so they compare only between sites with like neighbours, and to about 0.03 electron. A positive imbalance makes Vzz more positive, but uneven p orbitals, which aren't counted, often outweigh it.", "At Zr1, Zr2, Sn1, Sn2, C1 and C2, a coarser mesh of k-points may change the gradient by up to a quarter, or by 0.04 × 10²¹ V/m² where it is small."]}, "run_times": {"this_property": ["r²SCAN single point with electric field gradients, 2 runs (24 atoms): 23 s (243 k-points) and 43 s (484 k-points) on 16 vCPUs (Intel Xeon).", "r²SCAN single point (24 atoms, 243 k-points): 62 s on 16 vCPUs (Intel Xeon).", "Together these used 34 vCPU-minutes."]}}